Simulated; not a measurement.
{"formula": "MoTe2", "space_group": "P-6m2", "property": "point defect", "of": {"defect": "Re on Mo's site", "site": ["Mo", "2h", "1/3", "2/3", 0.3222]}, "method": {"name": "r²SCAN+rVV10 supercell at one k-point, searched from several starting structures in PBEsol, corrected for its size, and set against HSE06's band edges", "program": "VASP 6.6.1, with our DFT code for the band edges and the permittivity, and pydefect 0.10.1 for the correction", "known_error": "Twenty donors' levels were 0.15 eV from measured ones on average, but the seven deeper than 0.1 eV were 0.4 off and the worst 1.4; formation energies were 0.5 eV off for Schottky and Frenkel pairs, nearly all in halides, and a like calculation of neutral oxygen vacancies was 0.8 eV off."}, "notes": ["Charges from +3 to −1 were calculated, in a supercell of 81 atoms whose images lie 10.6 Å apart. There, at one mean-value k-point, away from Γ, VASP relaxed 17 defect structures with PBEsol, and then, with r²SCAN+rVV10, the best at each charge that the defect held. A relaxation stops, often at its first step in the second functional, once it is predicted to gain under 4 meV more in the first or 8 meV in the second, and that gain is counted. One that runs out of steps may have up to 50 meV left. The size correction (after Kumagai and Oba) uses a static permittivity of 7.2 to 19.6 by axis. Of two sites it is on the one that is lowest at a charge of +3, by 0.70 eV in PBEsol. Its other charges were started only there, and on another site its levels may differ.", "Where Re has a partly filled d or f shell, its levels are less sure, since r²SCAN misplaces such a shell.", "The remaining notes are on the crystal's structure and ground state.", "Without spin–orbit coupling, a narrow gap in r²SCAN+rVV10 of a compound of Sb, Te, Hg or Tl can be too wide as well as too narrow."], "caution": "Some of these results are doubtful; see the notes after them.", "structure": {"cell": {"a": 3.54, "c": 22.015}, "sites": [["Mo", "1a", 0, 0, 0], ["Mo", "2h", "1/3", "2/3", 0.3222], ["Te", "2g", 0, 0, 0.2406], ["Te", "2g", 0, 0, 0.4037], ["Te", "2h", "1/3", "2/3", 0.0815]], "relaxed_in": "r²SCAN+rVV10", "starting_structure": "a calculated one from the Alexandria database"}, "values": {"host_band_gap_eV": 1.28, "stable_charges": [1, 0, -1], "transition_levels": [{"charges": "+1/0", "above_valence_band_eV": 0.83, "below_conduction_band_eV": 0.44}, {"charges": "0/-1", "above_valence_band_eV": 1.23, "below_conduction_band_eV": 0.05}], "formation_energy_with_fermi_level_at_valence_band_top_eV": {"+1": 0.24, "0": 1.08, "-1": 2.31}, "formation_energy_with_fermi_level_in_mid_gap_eV": 0.88, "growth_for_these_energies": {"favours_the_defect": "most", "chemical_potentials_from_elements_at_0_K_eV": {"Re": -0.18, "Mo": -0.53}, "in_equilibrium_with": ["solid Re₂Te₅", "solid MoRe₂Te₄ from our own calculations"]}, "unpaired_electrons": {"+1": 0, "0": 1, "-1": 0}, "capture_of_a_carrier": {"charge_before": 0, "captures": "hole", "zero_phonon_line_eV": 0.84, "relaxation_energy_eV": 0.25, "mean_phonon_energy_meV": 14, "huang_rhys_factor": 17.4, "classical_barrier_to_nonradiative_capture_eV": 0.36, "emission_peak_if_radiative_eV": 0.59, "emission_width_at_300_K_eV": 0.27}}, "ground_state": {"method": "r²SCAN+rVV10", "program": "our DFT code", "energy_above_hull_meV_per_atom": 11, "magnetic_order": "none"}, "notes_on_the_results": {"notes": ["Aligned by the mean electrostatic potential, HSE06's valence-band top lies 0.21 eV below r²SCAN+rVV10's, and its conduction-band bottom 0.13 eV above r²SCAN+rVV10's, whose gap is 0.94 eV with the supercell's settings. These values leave out spin–orbit coupling, which narrows the ground state's gap by 0.02 eV. Unless it is said below, a deep level stays put while those edges move, so its depth changes by that edge's shift.", "At a charge of +1, it has 6 Te at 2.70 Å, where Mo had 6 Te at 2.72 Å. At a charge of 0, with one unpaired electron and 71% of the atoms' spin on one Re and two Mo, it has 6 Te at 2.65 to 2.72 Å, where Mo had 6 Te at 2.72 Å. At a charge of −1, it has 6 Te at 2.62 to 2.73 Å, where Mo had 6 Te at 2.72 Å, and lies 0.3 Å off the site.", "At a charge of 0 the defect can capture a hole from the valence-band top, which frees 0.84 eV. The atoms then move, by 4.3 amu^½ Å in mass-weighted distance, and give 0.25 eV to phonons, so the emission peaks at 0.59 eV. By the forces that set off that motion, the phonons' mean energy is 14 meV, and so the Huang–Rhys factor is 17. That makes the band 0.14 eV wide at half its height in the cold, and 0.27 eV at 300 K. The two states' parabolas cross 0.36 eV up, which is the classical barrier to capture without light. Any error in HSE06's gap passes into these energies. Stiff modes rule the phonons' mean energy, so the Huang–Rhys factor is a lower bound. In our tests in GaN, this method's emission peaks were 0.15 to 0.9 eV too low.", "The level (0/−1) lies inside r²SCAN's own conduction band, and would leave the gap if it moved with that edge to HSE06's. The level (0/−1) lies so near the conduction-band bottom that the charge −1 may not be stable. Only the nearest neighbours are listed, so longer bonds may be left out.", "The remaining notes are on the crystal's structure and ground state.", "The crystal lies 11 meV per atom above another structure of this formula, a measured one (COD 9009147) in space group P6_3/mmc."]}, "run_times": {"this_property": ["Our DFT code, r²SCAN single point, 2 runs (9 atoms): 6 s (49 k-points) and 12 s (242 k-points) on 4 vCPUs (AMD EPYC).", "Our DFT code, r²SCAN single point with band energies, 3 runs (9 atoms): from 11 s (128 k-points, bands at 4 k-points) to 22 s (162 k-points, bands at 75 k-points) on 4 vCPUs (AMD EPYC), summing to 47 s.", "Our DFT code, HSE06 single point with band energies (9 atoms, 128 k-points, bands at 3 k-points): 1.9 min on 16 vCPUs (AMD EPYC).", "Our DFT code, HSE06 single point (9 atoms, 128 k-points): 57 s on 16 vCPUs (AMD EPYC).", "Our DFT code, r²SCAN DFPT Γ-point phonons, permittivity and Born charges with their ground state (9 atoms, 162 k-points, further k-points of its own for the field's response): 67 s on 16 vCPUs (AMD EPYC).", "pydefect, finite-size charge corrections, 28 runs: 2 to 9 s each on 4 vCPUs, summing to 1.7 min.", "Its runs, timed or not, include those on the perfect crystal, and any on an element, but not those behind its hull of competing phases."]}}